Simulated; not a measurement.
{"formula": "Al2TiO5", "space_group": "Cmcm", "property": "Seebeck coefficient against doping and temperature", "of": {"carriers": "holes"}, "method": {"name": "Boltzmann equation at a constant relaxation time, on HSE06's bands with spin–orbit coupling, as our own script fitted them to its levels and r²SCAN's", "program": "The DFT code and BoltzTraP2 26.3.1", "known_error": "In our only tests with gaps over 1 eV in r²SCAN, on three oxides and TiCoSb, whose gaps reach 2.2 eV, it fell short of all 14 measured coefficients, typically by a third. Our checks add no k-points between the lines that a note describes, so a value can occasionally be off by several times what they show, above all where many bands cross near an edge, as in a supercell."}, "notes": ["Each mass is that of one parabolic band with as many holes and the same conductivity or Seebeck coefficient.", "The values without an axis are for grains of all orientations side by side.", "While one sign of carrier conducts, the coefficient depends on how the relaxation time changes with energy, and not on its length. The second set of values has scattering in proportion to the density of states, which in doped crystals missed measurements by more, nearly always falling short, and sometimes had the wrong sign.", "Doping only moves the Fermi level in the static crystal's bands, which is crude at 10²¹ per cm³. Phonon drag and polarons are left out, and whether the crystal can be so doped or so heated isn't calculated.", "The remaining notes are on the crystal's structure and ground state.", "In a wide-gap oxide of Ti, V, Nb, Ta, Mo or W, the gap in r²SCAN is typically 0 to 15% below the measured edge of absorption, by our tests."], "structure": {"cell": {"a": 3.592, "b": 9.346, "c": 9.67}, "sites": [["Al", "8f", 0, 0.1405, 0.0557], ["Ti", "4c", 0, 0.8159, 0.25], ["O", "4c", 0, 0.2359, 0.25], ["O", "8f", 0, 0.0445, 0.617], ["O", "8f", 0, 0.3125, 0.5665]], "relaxed_in": "r²SCAN", "starting_structure": "a calculated one from the Materials Project"}, "values": {"net_doping_per_cm3": [1e+18, 1e+19, 1e+20, 1e+21], "seebeck_coefficient_microvolt_per_K": {"300 K": [515, 319, 142, 59], "600 K": [624, 427, 239, 117], "900 K": [711, 513, 321, 166]}, "seebeck_coefficient_with_scattering_by_density_of_states_microvolt_per_K": {"300 K": [463, 268, 96, -24], "600 K": [551, 353, 164, 8], "900 K": [613, 415, 221, 49]}, "seebeck_coefficient_by_axis_microvolt_per_K": {"a": {"300 K": [515, 319, 142, 75], "600 K": [633, 436, 251, 142], "900 K": [737, 539, 348, 199]}, "b": {"300 K": [518, 322, 144, 55], "600 K": [624, 427, 238, 112], "900 K": [709, 511, 318, 164]}, "c": {"300 K": [514, 317, 141, 57], "600 K": [622, 424, 237, 112], "900 K": [705, 507, 315, 158]}}, "conductivity_over_relaxation_time_1e18_per_ohm_m_s": {"300 K": [0.026, 0.26, 2.4, 17], "600 K": [0.022, 0.22, 2.1, 15], "900 K": [0.017, 0.17, 1.6, 13]}, "conductivity_over_relaxation_time_by_axis_1e18_per_ohm_m_s": {"a": {"300 K": [0.011, 0.11, 1.0, 7.4], "600 K": [0.0092, 0.091, 0.88, 7.2], "900 K": [0.0076, 0.076, 0.74, 6.4]}, "b": {"300 K": [0.023, 0.23, 2.3, 16], "600 K": [0.02, 0.2, 1.9, 14], "900 K": [0.015, 0.15, 1.5, 12]}, "c": {"300 K": [0.043, 0.43, 4.1, 28], "600 K": [0.036, 0.36, 3.4, 25], "900 K": [0.027, 0.27, 2.6, 20]}}, "fermi_level_below_the_valence_band_top_eV": {"300 K": [-0.09, -0.03, 0.05, 0.23], "600 K": [-0.24, -0.12, 0.01, 0.19], "900 K": [-0.44, -0.26, -0.07, 0.14]}, "conductivity_mass_in_electron_masses": {"300 K": [1.1, 1.1, 1.2, 1.6], "600 K": [1.3, 1.3, 1.4, 1.8], "900 K": [1.7, 1.7, 1.7, 2.2]}, "seebeck_mass_in_electron_masses": {"300 K": [1.2, 1.2, 1.2, 2.0], "600 K": [1.4, 1.4, 1.4, 2.2], "900 K": [1.8, 1.8, 1.9, 2.4]}, "highest_power_factor_over_relaxation_time_1e10_W_per_m_K2_s": {"300 K": 6.0, "600 K": 21, "900 K": 35}, "doping_at_that_power_factor_per_cm3": {"300 K": 1e+21, "600 K": 1e+21, "900 K": 1e+21}, "seebeck_coefficient_at_that_power_factor_microvolt_per_K": {"300 K": 59, "600 K": 117, "900 K": 166}, "with_a_coefficient_of_at_least_100_microvolt_per_K": {"highest_power_factor_over_relaxation_time_1e10_W_per_m_K2_s": {"300 K": 4.9}, "doping_at_that_power_factor_per_cm3": {"300 K": 1e+20}, "seebeck_coefficient_at_that_power_factor_microvolt_per_K": {"300 K": 130}}, "gap_of_these_bands_eV": 4.75}, "ground_state": {"method": "r²SCAN", "program": "dft", "energy_above_hull_meV_per_atom": 22, "magnetic_order": "none"}, "notes_on_the_results": {"notes": ["The bands are r²SCAN's, corrected by a fit to HSE06's own levels at 50 k-points. Near the edges the fit misses a point that is left out of it by about 4 meV, on average.", "The bands have a gap of 4.75 eV, against a gap of 3.47 eV in r²SCAN with spin–orbit coupling.", "Within 0.3 eV of their top, the valence bands have maxima at Γ (one valley).", "The sums count the calculated bands' states within 1.2 eV of the band edges, with BoltzTraP2's limit on the Fermi function's argument (fd._FD_XMAX) set to 60. For the second set, our script finds the mean squared velocity at each energy in bins of 0.005 meV, on up to eight randomly shifted k-meshes.", "BoltzTraP2 interpolated the bands from 287 k-points that symmetry leaves distinct, and misses further points near the edges by about 1 meV. The crystal's lattice planes lie up to 9.7 Å apart, so each k-point near a band edge was put on a line of 12 across the zone, at right angles to those planes. As a check, the sums were repeated with lines of half as many, and with a Fourier series that is smoother from one line to the next, each time with other random shifts. That changes the given tables of Seebeck coefficients and conductivities by 3% or less, with a coefficient's size taken as at least 86 μV/K and at most 500.", "The highest power factor is sought among the dopings of 10¹⁷ to 10²¹ per cm³ that give the coefficient the carriers' own sign, and leave the Fermi level within 0.5 eV of the gap. At 300, 600 and 900 K it is still rising at one of those limits. At 300 K its coefficient is under 100 μV/K in size, so the carriers' own conduction of heat would leave a poor thermoelectric."]}, "run_times": {"this_property": ["r²SCAN+SOC single point with band energies, 5 runs (16 atoms, 80 k-points): from 34 s (bands at 60 k-points) to 2.0 min (bands at 103 k-points) on 16 vCPUs, summing to 6.1 min.", "Gaussian-process model of a hybrid's correction to the bands, 3 runs: 1 to 2 s each on 4 vCPUs (Intel Xeon), summing to 4 s.", "HSE06+SOC single point with band energies, 2 runs (16 atoms, 24 k-points, light settings): 7.6 min (bands at 22 k-points) and 9.5 min (bands at 17 k-points) on 16 vCPUs (AMD EPYC).", "BoltzTraP2, band interpolation and Boltzmann transport, 3 runs (16 atoms, 14 bands): from 24 s (158 irreducible k-points) to 28 s (287 irreducible k-points) on 4 vCPUs (AMD EPYC), summing to 80 s.", "BoltzTraP2, band interpolation and search for valleys (16 atoms, 14 bands, 87 irreducible k-points): 2 s on 4 vCPUs (AMD EPYC).", "Together these used 6.3 vCPU-hours."]}}